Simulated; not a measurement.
{"formula": "Ca2RhPd3Ga4", "space_group": "P-4m2", "property": "orbital make-up of the electronic states", "method": {"name": "r²SCAN, with Löwdin's projections of the states", "program": "our DFT code", "known_error": "In our tests on 61 crystals, our DFT code and VASP agreed within 0.05 eV on a centre and 1 point on a share nine times in ten, but another choice of orbitals often changes a share by 10 to 60% of itself, and typically moves a centre by 0.1 eV, or by 0.3 for an early metal's d and 0.7 for a metal's p."}, "notes": ["Our DFT code projects the states on free atoms' orbitals, made orthogonal by Löwdin's method, and our own script averages over energy, so counts and shares are approximate.", "A shell's centre is the mean energy of the middle 80% of its filled states, over all its element's atoms, and its marks are the means around their 10% and 90% points. Its count includes its share of the bonds, so a formally empty shell has one too.", "Energies are from the Fermi level, and states are counted down to −12 eV, or −17 for Ga 4s and Ga 4p. A shell may have gaps between its marks, so its centre is a mean and needn't be a level. Weight in a distant band can pull a mark far out, and the centre too.", "Densities of states are of both spins, and are converged to about 5%, except beside narrow peaks and in dips. Those at the Fermi level are averaged over about 0.1 eV, so beside a steep edge they take in its tail.", "The rest of the states lies in shells that aren't named, such as most elements' outer s, or in no orbital, as between the atoms. Most metals' empty p shells aren't projected on, so their neighbours' counts and shares take in part of that weight.", "The empty d shell of Ca is projected on for the shares, and not for the counts.", "The d shell of Ca is wide enough to take in part of the neighbours' states, so its weight at the Fermi level can be too high."], "structure": {"cell": {"a": 4.232, "c": 10.353}, "sites": [["Ca", "2g", 0, 0.5, 0.2451], ["Rh", "1a", 0, 0, 0], ["Pd", "1b", 0.5, 0.5, 0], ["Pd", "2g", 0, 0.5, 0.6353], ["Ga", "1c", 0.5, 0.5, 0.5], ["Ga", "1d", 0, 0, 0.5], ["Ga", "2g", 0, 0.5, 0.8752]], "relaxed_in": "r²SCAN", "starting_structure": "a calculated one from the Alexandria database"}, "values": {"filled_shells": {"Rh 4d": {"electrons_per_atom": 8.5, "centre_eV": -2.42, "lower_mark_eV": -4.4, "upper_mark_eV": -1.3}, "Pd 4d": {"electrons_per_atom": 9.3, "centre_eV": -3.63, "lower_mark_eV": -4.9, "upper_mark_eV": -2.3}, "Ga 4s": {"electrons_per_atom": 1.3, "centre_eV": -6.63, "lower_mark_eV": -8.6, "upper_mark_eV": -1.6}, "Ga 4p": {"electrons_per_atom": 2.3, "centre_eV": -2.98, "lower_mark_eV": -6.0, "upper_mark_eV": -0.5}}, "states_at_the_fermi_level_per_eV_per_atom": 0.38, "mean_states_per_eV_per_atom_in_ranges_from_the_fermi_level": {"−1.5 to 0 eV": 0.38, "−0.3 to 0 eV": 0.38, "0 to 0.3 eV": 0.44, "0 to 1.5 eV": 0.45}, "shares_at_the_fermi_level_percent": {"Ga 4p": 48, "Ca 3d": 16, "Pd 4d": 14, "Rh 4d": 8, "Ga 4s": 6, "the rest": 8}, "states_at_the_fermi_level_per_eV_per_atom_of_its_element": {"Ca 3d": 0.31, "Rh 4d": 0.29, "Pd 4d": 0.17, "Ga 4s": 0.058, "Ga 4p": 0.46}}, "ground_state": {"method": "r²SCAN", "program": "our DFT code", "energy_above_hull_meV_per_atom": 7, "magnetic_order": "none"}, "notes_on_the_results": {"notes": ["Within 1.5 eV of the Fermi level the density of states, per eV and atom and averaged over about 0.1 eV, is highest (0.51) at +0.70 eV. Within 1.5 eV of the Fermi level it is lowest (0.35) at −0.65 eV."]}, "run_times": {"this_property": ["Our DFT code, r²SCAN single point with density of states, 2 runs (10 atoms, 324 k-points, 1,792-point k-mesh for the density of states): 34 to 36 s each on 16 vCPUs (AMD EPYC).", "Of these, the runs added for the analysis of the shells (methods run: r²SCAN) used 9.6 vCPU-minutes.", "Of these, the runs added for the analysis of the Fermi level (methods run: r²SCAN) used 9.1 vCPU-minutes.", "A calculation may also rest on runs that weren't added for it."]}}